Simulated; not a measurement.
{"formula": "BeSiN2", "space_group": "I-42d", "property": "point defect", "of": {"defect": "V on Be's site"}, "method": {"name": "r²SCAN supercell at one k-point, searched from several starting structures in PBEsol, relaxed in VASP, given its energies by single points in our DFT code, corrected for its size, and set against HSE06's band edges", "program": "VASP 6.6.1 for the supercells' structures, with our DFT code for their energies, our DFT code for the band edges and the permittivity, and pydefect 0.10.1 for the correction", "known_error": "Twenty-nine levels of Ti to Cu, nearly all in tetrahedral semiconductors, were 0.2 eV from measured ones on average, but both in gaps of over 3.5 eV were 0.8 too high; formation energies were 0.5 eV off for Schottky and Frenkel pairs, nearly all in halides, and a like calculation of neutral oxygen vacancies was 0.8 eV off. All those tests but the oxygen vacancies' had VASP's energies for the supercells, and not our DFT code's. The cells weren't relaxed again in our DFT code, which would usually change the energies only slightly. A capture's relaxation and emission peak are more sensitive to that."}, "notes": ["Charges from +3 to −3 were calculated, in a supercell of 96 atoms whose images lie 9.5 Å apart. There, at one mean-value k-point, away from Γ, VASP relaxed 34 defect structures with PBEsol, and then, with r²SCAN, the best at each charge that the defect held. A relaxation stops, often at its first step in the second functional, once it is predicted to gain under 4 meV more in the first or 8 meV in the second, and that gain is counted. One that runs out of steps may have up to 50 meV left. The size correction (after Kumagai and Oba) uses a static permittivity of 8.2 to 8.4 by axis.", "Aligned by the mean electrostatic potential, HSE06's valence-band top lies 0.69 eV below r²SCAN's, and its conduction-band bottom 0.03 eV below r²SCAN's, whose gap is 4.21 eV with the supercell's settings. Unless it is said below, a deep level stays put while those edges move, so its depth changes by that edge's shift.", "Where V has a partly filled d or f shell, its levels are less sure, since r²SCAN misplaces such a shell.", "The remaining notes are on the crystal's structure and ground state.", "The gap in r²SCAN is typically 20 to 30% too narrow, by our tests."], "caution": "Some of these results are doubtful; see the notes after them.", "values": {"host_band_gap_eV": 4.87, "stable_charges": [3, 2, 1, 0], "transition_levels": [{"charges": "+3/+2", "above_valence_band_eV": 0.77, "below_conduction_band_eV": 4.1}, {"charges": "+2/+1", "above_valence_band_eV": 1.8, "below_conduction_band_eV": 3.06}, {"charges": "+1/0", "above_valence_band_eV": 4.1, "below_conduction_band_eV": 0.76}], "formation_energy_with_fermi_level_at_valence_band_top_eV": {"+3": -3.26, "+2": -2.49, "+1": -0.69, "0": 3.42, "-1": 8.29, "-2": 13.88}, "formation_energy_with_fermi_level_in_mid_gap_eV": 1.75, "growth_for_these_energies": {"favours_the_defect": "most", "chemical_potentials_from_elements_at_0_K_eV": {"V": -0.81, "Be": -1.33}, "in_equilibrium_with": ["solid Si₃N₄ from the Materials Project", "solid VN from the Materials Project", "solid V₁₀Si₆N (structure by analogy)"]}, "unpaired_electrons": {"+3": 0, "+2": 1, "+1": 2, "0": 3}, "capture_of_a_carrier": {"charge_before": 2, "captures": "electron", "zero_phonon_line_eV": 3.07, "relaxation_energy_eV": 0.71, "mean_phonon_energy_meV": 101, "huang_rhys_factor": 7.1, "classical_barrier_to_nonradiative_capture_eV": 1.95, "emission_peak_if_radiative_eV": 2.35, "emission_width_at_300_K_eV": 0.64}}, "structure": {"cell": {"a": 4.051, "c": 8.116}, "sites": [["Be", "4a", 0, 0, 0], ["Si", "4b", 0, 0, 0.5], ["N", "8d", 0.2558, 0.25, 0.125]], "relaxed_in": "r²SCAN", "starting_structure": "a calculated one from the Alexandria database"}, "ground_state": {"method": "r²SCAN", "program": "our DFT code", "energy_above_hull_meV_per_atom": 0, "magnetic_order": "none"}, "notes_on_the_results": {"notes": ["The formation energies and levels are from single points in our DFT code with r²SCAN, at the same k-point, on the structures that VASP relaxed: the perfect cell's and the defect's at charges of +3, +2, +1, 0, −1, −2 and −3. The elements' energies are our DFT code's too, as the chemical potentials are. The structures, the spins, the orbitals that decide which states count and the relaxation that follows a capture are VASP's. So are r²SCAN's own gap and band edges above.", "No negative state was found to be stable in the gap (though the crossing (0/−1) lies only 0.01 eV inside the conduction band).", "At a charge of +3, it has 4 N at 1.81 Å, where Be had 4 N at 1.77 Å. At a charge of +2, with one unpaired electron and 89% of the atoms' spin on one V, it has 4 N at 1.86 Å, where Be had 4 N at 1.77 Å. At a charge of +1, with two unpaired electrons and 94% of the atoms' spin on one V, it has 4 N at 1.93 Å, where Be had 4 N at 1.77 Å. At a charge of 0, with three unpaired electrons and 93% of the atoms' spin on one V, it has 4 N at 1.98 to 2.00 Å, where Be had 4 N at 1.77 Å.", "At a charge of +2 the defect can capture an electron from the conduction-band bottom, which frees 3.07 eV. The atoms then move, by 0.8 amu^½ Å in mass-weighted distance, and give 0.71 eV to phonons, so the emission peaks at 2.35 eV. Of that relaxation, 0.24 eV is the correction for the cell's size, mostly for the ions' polarisation beyond it. The motion and its forces are only those within the cell. By the forces that set off that motion, the phonons' mean energy is 101 meV, and so the Huang–Rhys factor is 7.1. That makes the band 0.63 eV wide at half its height in the cold, and 0.64 eV at 300 K. The two states' parabolas cross 1.9 eV up, which is the classical barrier to capture without light. Any error in HSE06's gap passes into these energies. Stiff modes rule the phonons' mean energy, so the Huang–Rhys factor is a lower bound. This isn't the light of a transition within V's own d or f shells, which wasn't calculated. In our tests in GaN, this method's emission peaks were 0.15 to 0.9 eV too low.", "With the Fermi level at the valence-band top, the formation energy is 20.22 eV at a charge of −3. By these runs that charge is never stable, and in a larger cell the defect may not keep it.", "N₂ is taken as no richer than at 1000 K and 1 bar, and all else is at 0 K. With the Fermi level less than 1.25 eV above the valence-band top its energy is below zero, so it would form until it had pushed the Fermi level back.", "The size correction reaches 2.5 eV, so the energy at a charge of +3 is less sure. Only the nearest neighbours are listed, so longer bonds may be left out. HSE06 often makes so wide a gap too narrow, by a few tenths of an eV or, in the widest, by over 2 eV, so levels may lie further from one edge or both than is given, and one just inside the true gap may be missed. The edges' error also passes into the formation energies of charged states, and of those with a shallow or localised carrier.", "Another form of this crystal is 2 meV per atom lower, so this one may be unstable to a distortion that this supercell can't hold."]}, "run_times": {"this_property": ["Our DFT code, r²SCAN single point (8 atoms, 128 k-points): 5 s on 4 vCPUs (Intel Xeon).", "Our DFT code, HSE06 single point with band energies (8 atoms, 75 k-points, bands at 1 k-point): 8 s on 16 vCPUs (Intel Xeon).", "Our DFT code, r²SCAN single point with band energies (8 atoms, 245 k-points, bands at 4 k-points): 5 s on 4 vCPUs (Intel Xeon).", "Our DFT code, r²SCAN DFPT Γ-point phonons, permittivity and Born charges with their ground state (8 atoms, 128 k-points, further k-points of its own for the field's response): 17 s on 4 vCPUs (AMD EPYC).", "pydefect, finite-size charge corrections, 38 runs: 2 to 4 s each on 4 vCPUs, summing to 90 s.", "Our DFT code, r²SCAN single point, 8 runs (96 atoms, 1 k-point): from 19 s to 49 s (spin-polarised, charged cell) on 4 vCPUs (Intel Xeon), summing to 4.6 min.", "Its runs, timed or not, include those on the perfect crystal, and any on an element, but not those behind its hull of competing phases."]}}